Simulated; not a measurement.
{"formula": "RbReF8", "space_group": "P4/nmm", "property": "relaxed structure and formation energy", "method": {"name": "r²SCAN", "program": "dft", "known_error": "On oxides and halides in our tests, it missed measured formation enthalpies by 0.07 eV per atom and volumes by 1% on average. Its competing phases and elements may have used any of our builds. Put on one zero, their energies agreed within 0.13 meV per atom in nine of ten, but about one magnetic run in fifty ended in another state."}, "notes": ["A learned potential took the relaxation's first steps, and DFT finished it. No distortion of lower symmetry was looked for, except any that an order of spins or orbitals brings, so the crystal may be unstable against one.", "The values with spin–orbit coupling rest on a further run, with no atom moved. All the others leave it out.", "The hull is built from a list of measured and predicted phases of these elements, in the same method. Most of those were relaxed by a learned potential and then loosely by DFT, which in a few left the potential's cell as it was.", "In our tests the cohesive energies of 22 transition metals missed by 0.4 eV per atom on average, and a compound carries its elements' errors in proportion.", "A label such as F1 counts that element's sites, in the structure's order.", "The formation energy is relative to bcc Rb, hcp Re and F₂ molecules.", "Our list of phases has no other structure of this formula, so none was compared.", "The gap of a halide in r²SCAN is typically 25 to 35% too narrow, by our tests."], "values": {"formation_energy_eV_per_atom": -2.481, "energy_above_hull_meV_per_atom": 0, "cohesive_energy_eV_per_atom": 4.01, "band_gap_eV": 2.24, "gap_is_direct": false, "least_direct_gap_eV": 2.27, "density_g_per_cm3": 4.95, "volume_Å3_per_atom": 14.22, "magnetic_order": "none", "formation_energy_with_spin_orbit_eV_per_atom": -2.473, "band_gap_with_spin_orbit_eV": 2.23, "least_direct_gap_with_spin_orbit_eV": 2.25, "dimensions_of_bonding": 3, "is_polar": false, "nearest_neighbours_Å": {"Re–F": 1.89, "Rb–F": 2.98}, "neighbours": {"Rb": "12 F (4 at 2.98 and 8 at 3.01 Å)", "Re": "8 F (4 at 1.89 and 4 at 1.90 Å) [ReF₈ square antiprism]", "F1": "1 Re at 1.89 Å and 1 Rb at 2.98 Å", "F2": "1 Re at 1.90 Å and 2 Rb at 3.01 Å"}, "lowest_mixture_of_other_formulas": [{"formula": "ReF7", "space_group": "P-1", "share_of_atoms": 0.48, "formation_energy_eV_per_atom": -2.246, "structure_is_from": "the Materials Project"}, {"formula": "Rb2ReF8", "space_group": "Pnma", "share_of_atoms": 0.44, "formation_energy_eV_per_atom": -2.737, "structure_is_by_analogy": true}, {"formula": "RbF3", "space_group": "R-3m", "share_of_atoms": 0.08, "formation_energy_eV_per_atom": -1.562, "structure_is_from": "our own calculations"}], "energy_above_that_mixture_meV_per_atom": -74}, "structure": {"origin_choice": 2, "cell": {"a": 7.526, "c": 5.023}, "sites": [["Rb", "2a", 0.75, 0.25, 0], ["Re", "2c", 0.25, 0.25, 0.391], ["F", "8i", 0.25, 0.0374, 0.5913], ["F", "8j", 0.1004, 0.1004, 0.183]], "relaxed_in": "r²SCAN", "before_relaxation": {"source": "a guess, made by putting other elements into another crystal's structure, and relaxing or resizing it with learned potentials", "space_group": "P4/nmm", "origin_choice": 2, "cell": {"a": 7.533, "c": 5.043}, "sites": [["Rb", "2a", 0.75, 0.25, 0], ["Re", "2c", 0.25, 0.25, 0.4131], ["F", "8i", 0.25, 0.0377, 0.6128], ["F", "8j", 0.1003, 0.1003, 0.2071]]}}, "notes_on_the_results": {"notes": ["No moments survive from a start with parallel spins.", "The band gap is indirect, from Z to Γ. The least direct gap lies at Γ."]}, "run_times": {"relaxation_and_ground_state": ["The learned potential PET-MAD, first guess at the structure, which DFT may not use (20 atoms): 12 s on 4 vCPUs (AMD EPYC).", "r²SCAN single point, 3 runs (20 atoms): from 13 s (24 k-points) to 30 s (128 k-points) on 4 vCPUs (Intel Xeon), summing to 58 s.", "r²SCAN relaxation (20 atoms, 45 k-points, 6 steps): 23 s on 4 vCPUs (Intel Xeon).", "r²SCAN single point with band energies (20 atoms, 45 k-points, bands at 43 k-points): 5 s on 16 vCPUs (AMD EPYC).", "r²SCAN single point with band energies (20 atoms, 45 k-points, bands at 12 k-points): 15 s on 4 vCPUs (Intel Xeon).", "r²SCAN+SOC single point with band energies (20 atoms, 24 k-points, bands at 12 k-points): 7 s on 16 vCPUs (AMD EPYC).", "Together these used 10 vCPU-minutes."]}}